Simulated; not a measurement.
{"formula": "RbGeTaS5", "space_group": "P-1", "property": "relaxed structure and formation energy", "method": {"name": "r²SCAN+rVV10", "program": "dft", "known_error": "On compounds with a large volume per atom in our tests, it missed measured formation enthalpies by 0.06 eV per atom and volumes by 1.7% on average. Its competing phases and elements may have used any of our builds. Put on one zero, their energies agreed within 0.13 meV per atom in nine of ten, but about one magnetic run in fifty ended in another state."}, "notes": ["A learned potential took the relaxation's first steps, and DFT finished it. No distortion of lower symmetry was looked for, except any that an order of spins or orbitals brings, so the crystal may be unstable against one.", "The values with spin–orbit coupling rest on a further run, with no atom moved. All the others leave it out.", "The hull is built from a list of measured and predicted phases of these elements, in the same method. Most of those were relaxed by a learned potential and then loosely by DFT, which in a few left the potential's cell as it was.", "In our tests the cohesive energies of 22 transition metals missed by 0.4 eV per atom on average, and a compound carries its elements' errors in proportion.", "A label such as S1 counts that element's sites, in the structure's order.", "Our list of phases has no other structure of this formula, so none was compared.", "The gap in r²SCAN+rVV10 is typically 20 to 30% too narrow, by our tests."], "values": {"formation_energy_eV_per_atom": -1.006, "energy_above_hull_meV_per_atom": 0, "cohesive_energy_eV_per_atom": 4.58, "band_gap_eV": 1.19, "gap_is_direct": true, "least_direct_gap_eV": 1.19, "density_g_per_cm3": 4.19, "volume_Å3_per_atom": 24.76, "magnetic_order": "none", "formation_energy_with_spin_orbit_eV_per_atom": -1.004, "band_gap_with_spin_orbit_eV": 1.17, "least_direct_gap_with_spin_orbit_eV": 1.17, "dimensions_of_bonding": 3, "is_polar": false, "nearest_neighbours_Å": {"Ge–S": 2.19, "Ta–S": 2.31, "Rb–S": 3.38}, "neighbours": {"Rb": "10 S at 3.38 to 3.76 Å", "Ge": "4 S (2 at 2.19, 1 at 2.25 and 1 at 2.26 Å) [GeS₄ tetrahedron, angles 97 to 117°]", "Ta": "6 S at 2.31 to 2.57 Å [TaS₆ octahedron, uneven bonds, angles 79 to 101°]", "S1": "2 Ta at 2.32 and 2.57 Å (92° apart) and 2 Rb at 3.38 and 3.40 Å", "S2": "1 Ge at 2.19 Å, 1 Ta at 2.52 Å (Ge–S–Ta 105°) and 3 Rb (1 at 3.40, 1 at 3.75 and 1 at 3.76 Å)", "S3": "1 Ge at 2.19 Å, 1 Ta at 2.49 Å (Ge–S–Ta 108°) and 2 Rb at 3.67 and 3.69 Å", "S4": "2 Ta at 2.31 and 2.56 Å (92° apart) and 1 Rb at 3.51 Å", "S5": "2 Ge at 2.25 and 2.26 Å (83° apart) and 2 Rb at 3.48 and 3.55 Å"}, "shortest_distances_of_other_pairs_Å": {"Ge–Ge": 2.98, "Ta–Ta": 3.51, "Ge–Ta": 3.74}, "lowest_mixture_of_other_formulas": [{"formula": "Rb2Ge2S5", "space_group": "C2/c", "share_of_atoms": 0.482, "formation_energy_eV_per_atom": -0.922, "structure_is_from": "the Materials Project"}, {"formula": "TaS3", "space_group": "P2_1/m", "share_of_atoms": 0.286, "formation_energy_eV_per_atom": -0.964, "structure_is_from": "the Materials Project"}, {"formula": "RbTa3S6", "space_group": "P-62m", "share_of_atoms": 0.179, "formation_energy_eV_per_atom": -1.376, "structure_is_from": "our own calculations"}, {"formula": "GeS2", "space_group": "I-42d", "share_of_atoms": 0.054, "formation_energy_eV_per_atom": -0.399, "structure_is_from": "the Materials Project"}], "energy_above_that_mixture_meV_per_atom": -19}, "measured": ["Measured: band gap 1.92 eV (triclinic).", "Measured on RbTaGeS5 (triclinic): density 4.149 g/cm³ (calculated from X-ray cell)."], "structure": {"cell": {"a": 6.993, "b": 6.99, "c": 8.945, "alpha": 70.93, "beta": 78.67, "gamma": 74.96}, "sites": [["Rb", "2i", 0.0827, 0.3735, 0.3144], ["Ge", "2i", 0.4798, 0.7071, 0.3781], ["Ta", "2i", 0.2597, 0.9714, 0.9949], ["S", "2i", 0.0646, 0.7636, 0.9692], ["S", "2i", 0.1925, 0.8791, 0.2946], ["S", "2i", 0.2743, 0.1292, 0.7009], ["S", "2i", 0.4302, 0.2506, 0.0004], ["S", "2i", 0.4343, 0.6156, 0.647]], "relaxed_in": "r²SCAN+rVV10", "before_relaxation": {"source": "a calculated one from the Materials Project", "space_group": "P-1", "cell": {"a": 7.04, "b": 7.21, "c": 9.141, "alpha": 69.49, "beta": 78.56, "gamma": 74.82}, "sites": [["Rb", "2i", 0.0895, 0.3625, 0.3107], ["Ge", "2i", 0.4808, 0.7031, 0.3753], ["Ta", "2i", 0.2607, 0.9694, 0.9942], ["S", "2i", 0.0647, 0.7721, 0.9689], ["S", "2i", 0.1961, 0.8739, 0.2903], ["S", "2i", 0.2735, 0.138, 0.7045], ["S", "2i", 0.4304, 0.243, 0.0005], ["S", "2i", 0.4344, 0.6139, 0.6408]]}}, "notes_on_the_results": {"notes": ["Through its 4 S, Ge shares an edge with 1 Ge, and corners with 2 Ta. Through its 6 S, Ta shares edges with 2 Ta, and corners with 2 Ge. That count leaves out Rb.", "The formation energy is relative to bcc Rb, diamond Ge, bcc Ta and orthorhombic S₈.", "No moments survive from a start with parallel spins.", "The band gap is direct, at Γ."]}, "run_times": {"relaxation_and_ground_state": ["r²SCAN+rVV10 single point, 2 runs (16 atoms): 11 s (24 k-points, spin-polarised) and 14 s (120 k-points) on 16 vCPUs (AMD EPYC).", "r²SCAN+rVV10 single point (16 atoms, 18 k-points): 16 s on 4 vCPUs (AMD EPYC).", "r²SCAN+rVV10 relaxation (16 atoms, 24 k-points, 8 steps): 11 s on 16 vCPUs (AMD EPYC).", "r²SCAN+rVV10 single point with band energies, 2 runs (16 atoms, 32 k-points): 6 s (bands at 7 k-points) and 10 s (bands at 104 k-points) on 16 vCPUs (AMD EPYC).", "r²SCAN+rVV10+SOC single point with band energies (16 atoms, 18 k-points, bands at 12 k-points): 14 s on 16 vCPUs (AMD EPYC).", "Together these used 19 vCPU-minutes."]}}